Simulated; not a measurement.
{"formula": "K2B6H6", "space_group": "Fm-3m", "property": "relaxed structure and formation energy", "method": {"name": "r²SCAN", "program": "dft", "known_error": "On compounds other than oxides and halides in our tests, it missed measured formation enthalpies by 0.06 eV per atom and volumes by 1.6% on average. Its competing phases and elements may have used one too. Put on one zero, their energies agreed within 0.13 meV per atom in nine of ten, but about one magnetic run in fifty ended in another state."}, "notes": ["A learned potential took the relaxation's first steps, and DFT finished it. No distortion of lower symmetry was looked for, except any that an order of spins or orbitals brings, so the crystal may be unstable against one.", "The hull is built from a list of measured and predicted phases of these elements, in the same method. Most of those were relaxed by a learned potential and then loosely by DFT, which in a few left the potential's cell as it was.", "The formation energy leaves out zero-point energy, which matters with so much hydrogen.", "The formation energy is relative to bcc K, α-rhombohedral B and H₂ molecules.", "Our list of phases has no other structure of this formula, so none was compared.", "The gap in r²SCAN is typically 20 to 30% too narrow, by our tests."], "values": {"formation_energy_eV_per_atom": -0.354, "energy_above_hull_meV_per_atom": 33, "cohesive_energy_eV_per_atom": 4.13, "band_gap_eV": 5.32, "gap_is_direct": true, "least_direct_gap_eV": 5.32, "density_g_per_cm3": 1.46, "volume_Å3_per_atom": 12.1, "magnetic_order": "none", "dimensions_of_bonding": 3, "is_polar": false, "nearest_neighbours_Å": {"B–H": 1.2, "K–H": 3.11}, "neighbours": {"K": "12 H at 3.11 Å [KH₁₂ cuboctahedron]", "B": "1 H at 1.20 Å and 4 B at 1.72 Å", "H": "1 B at 1.20 Å and 4 K at 3.11 Å"}, "shortest_distances_of_other_pairs_Å": {"K–B": 3.26}, "lowest_mixture_of_other_formulas": [{"formula": "K2B12H12", "space_group": "Fm-3", "share_of_atoms": 0.391, "formation_energy_eV_per_atom": -0.409, "structure_is_from": "the Materials Project"}, {"formula": "KB3H", "space_group": "I4/mmm", "share_of_atoms": 0.338, "formation_energy_eV_per_atom": -0.309, "structure_is_from": "our own calculations"}, {"formula": "KBH4", "space_group": "P4_2/nmc", "share_of_atoms": 0.271, "formation_energy_eV_per_atom": -0.455, "structure_is_from": "the Materials Project"}], "energy_above_that_mixture_meV_per_atom": 33}, "measured": ["Measured at an unlisted temperature: a = 8.839 Å (Zhurnal Neorganicheskoi Khimii 32, 3112, 1987; COD 1540350). The relaxed volume is 1.9% smaller. In the measured cell, the relaxed fractional coordinates put every atom but H within 0.01 Å of its measured place, and every H within 0.17 Å. A measured place of H is often rough, above all where it was found with X-rays, which hardly see H and put it too near the atom that it is bonded to.", "Measured: volume 12.33 Å³/atom (diffraction)."], "structure": {"cell": {"a": 8.782}, "sites": [["K", "8c", 0.25, 0.25, 0.25], ["B", "24e", 0.1387, 0, 0], ["H", "24e", 0.2755, 0, 0]], "relaxed_in": "r²SCAN", "before_relaxation": {"source": "a measured one from the Crystallography Open Database", "space_group": "Fm-3m", "cell": {"a": 8.839}, "sites": [["K", "8c", 0.25, 0.25, 0.25], ["B", "24e", 0.1378, 0, 0], ["H", "24e", 0.2572, 0, 0]]}}, "notes_on_the_results": {"notes": ["The relaxed crystal is itself among the listed phases, one from the Materials Project, and the Materials Project or the COD lists a sample in its space group.", "No moments survive from a start with parallel spins.", "The band gap is direct, at X. The valence bands are as high at W, to within 0.01 eV."]}, "run_times": {"relaxation_and_ground_state": ["r²SCAN single point, 2 runs (14 atoms): 7 s (4×4×4 k-mesh, spin-polarised) and 8 s (6×6×6 k-mesh) on 4 vCPUs (AMD EPYC).", "r²SCAN relaxation (14 atoms, 4×4×4 k-mesh, 6 steps): 8 s on 4 vCPUs (AMD EPYC).", "r²SCAN single point with band energies, 3 runs (14 atoms, 4×4×4 k-mesh): from 5 s (bands at 14 k-points) to 8 s (bands at 33 k-points) on 4 vCPUs (AMD EPYC), summing to 19 s.", "Together these used 2.8 vCPU-minutes."]}}